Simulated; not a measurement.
{"formula": "PbRhTeO6", "space_group": "P-31c", "property": "magnetic ordering temperature, exchange couplings and magnons", "method": {"name": "r²SCAN fit to collinear orders' energies, with a classical Monte Carlo", "program": "The DFT code and UppASD 6.0.2", "known_error": "On insulators in our tests, it came within a quarter of the measured ordering temperature for 8 of 17, and was mostly too high."}, "notes": ["These values belong to the calculated collinear order, which may well not be the real one, and another order would have others.", "The couplings are from the energies of collinear orders, with the relaxed crystal held. 10 runs were made, in cells of up to 36 atoms. The k-meshes have 40 to 75 points. The order's distortion, which is averaged out of the structure, is left out of these runs too. It lowers the calculated order, so the model can understate that order's stability and its ordering temperature.", "The model leaves out anisotropy, which can hold a collinear order against a small gain.", "The Curie–Weiss temperature is much rougher than an ordering temperature, and can have the wrong sign where couplings compete.", "A coupling's neighbours are the number of such pairs that an atom of its first site has, on average.", "With the same couplings, quantum spins S would have mean-field and Curie–Weiss temperatures (S + 1)/S times as large as these classical ones.", "The values leave out spin–orbit coupling.", "The remaining notes are on the crystal's structure and ground state.", "The magnetic orders were compared without spin–orbit coupling, which is strong on Rh, and can change which is lowest.", "r²SCAN can choose the wrong magnetic order, or give one to a crystal that really has none."], "caution": "Some of these results are doubtful; see the notes after them.", "values": {"neel_temperature_K": null, "mean_field_temperature_K": null, "curie_weiss_temperature_K": 109, "model_keeps_the_order": false, "magnon_bandwidth_meV": null, "mean_spins_with_what_they_induce_μB": {"Rh": 1.0}, "chief_couplings": [{"pair": "Rh–Rh", "distance_Å": 5.23, "neighbours": 6, "spins": "67% opposed", "J_meV": 2.84}, {"pair": "Rh–Rh", "distance_Å": 6.16, "neighbours": 6, "spins": "half opposed", "J_meV": 0.91}, {"pair": "Rh–Rh", "distance_Å": 8.08, "neighbours": 6, "spins": "half opposed", "J_meV": 0.96}]}, "structure": {"cell": {"a": 5.226, "c": 10.734}, "sites": [["Pb", "2b", 0, 0, 0], ["Rh", "2c", "1/3", "2/3", 0.25], ["Te", "2d", "2/3", "1/3", 0.25], ["O", "12i", 0.0064, 0.3792, 0.6485]], "relaxed_in": "r²SCAN", "starting_structure": "a calculated one from the Alexandria database"}, "ground_state": {"method": "r²SCAN", "program": "dft", "energy_above_hull_meV_per_atom": 19, "magnetic_order": "antiferromagnetic"}, "notes_on_the_results": {"notes": ["They are fitted to E = −Σ J e·e over pairs of unit vectors, so a positive J favours parallel spins. There are 3 couplings, out to 8.1 Å, which take in those of longer bonds. The fit misses the energies by 0.74 meV per spin, where those energies span 19 meV per spin. So large a misfit could hide weak couplings that matter, so the results are rough. One of the orders lies 17 meV per spin below the calculated order.", "All of one atom's couplings add up to: Rh −5.68 meV. In such a sum each counts as positive where it favours this order. In the model, parallel spins lie 17 meV per spin below this order, with the structure held.", "Cooled in UppASD, the model ends in another collinear order, 17 meV per spin below this order. In that state the Rh–Rh pairs at 5.23 Å that are opposed in this order have a mean cosine of +1.00, and the Rh–Rh pairs at 8.08 Å that are opposed in this order have a mean cosine of +1.00.", "In a classical Monte Carlo (UppASD) the cooled state orders at 89 K, against 109 K in mean field. Since that state isn't the collinear order that was calculated, neither of its temperatures is given as a value.", "The remaining notes are on the crystal's structure and ground state.", "In its magnetic order, a distortion strains the crystal by up to 1.4% and shifts atoms by up to 0.05 Å, which is averaged out in the structure that is given.", "The ground state's band edges weren't searched for again with spin–orbit coupling, so its gap with that may be too wide.", "Without a U, the gap in r²SCAN of a compound with moments on an open d shell can be several times too narrow."]}, "run_times": {"this_property": ["r²SCAN single point, 8 runs (36 atoms, spin-polarised): from 17 s (48 k-points) to 2.9 min (40 k-points) on 16 vCPUs (Intel Xeon), summing to 6.5 min.", "r²SCAN single point, 2 runs (18 atoms, 75 k-points, spin-polarised): 29 to 34 s each on 4 vCPUs (Intel Xeon).", "UppASD, classical Heisenberg Monte Carlo temperature scan with the model's ground state (4 spins and 36 couplings per cell, supercells of some thousands of spins): 32 s on 16 vCPUs (AMD EPYC).", "Together these used 2.0 vCPU-hours."]}}